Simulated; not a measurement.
{"formula": "CdCl2·H2O", "space_group": "Cmcm", "property": "electric field gradients and quadrupole couplings", "method": {"name": "r²SCAN+rVV10", "program": "dft", "known_error": "In our tests on 74 crystals, 83 quadrupole couplings of various elements lay typically 10% from the measured ones, and within 25% four times in five, though small ones can be far off."}, "notes": ["The gradients are for atoms at rest. Vzz is the tensor's principal value of largest size. A coupling is the size of eQVzz/h, for the isotope's tabulated quadrupole moment Q (Stone, IAEA, INDC(NDS)-0833, 2021).", "Our tests had no ²H. Where water or a CH₃, NH₃ or NH₄ group turns, a measured coupling is an average, and can be far smaller.", "The remaining notes are on the crystal's structure and ground state.", "The gap in r²SCAN+rVV10 is typically 20 to 30% too narrow, by our tests."], "caution": "The crystal's structure or ground state is in some doubt; see the notes after the results.", "values": {"sites": {"Cd": {"Vzz_1e21_V_per_m2": 9.28, "asymmetry": 0.47}, "O": {"Vzz_1e21_V_per_m2": -12.9, "asymmetry": 0.78, "isotope": "17O", "quadrupole_coupling_size_MHz": 7.98, "highest_NQR_line_MHz": 2.19}, "H": {"Vzz_1e21_V_per_m2": 3.65, "asymmetry": 0.1, "isotope": "2H", "quadrupole_coupling_size_MHz": 0.253, "highest_NQR_line_MHz": 0.196}, "Cl": {"Vzz_1e21_V_per_m2": -7.41, "asymmetry": 0.08, "Vzz_axis": "at 15° to the line to its nearest atom, an H", "isotope": "35Cl", "quadrupole_coupling_size_MHz": 14.6, "highest_NQR_line_MHz": 7.32}}}, "structure": {"cell": {"a": 10.335, "b": 5.696, "c": 6.558}, "sites": [["Cd", "4a", 0, 0, 0], ["O", "4c", 0, 0.3226, 0.25], ["H", "8g", 0.075, 0.4275, 0.25], ["Cl", "8g", 0.1628, 0.8113, 0.25]], "relaxed_in": "r²SCAN+rVV10", "starting_structure": "a calculated one from the Alexandria database"}, "ground_state": {"method": "r²SCAN+rVV10", "program": "dft", "energy_above_hull_meV_per_atom": 43, "magnetic_order": "none"}, "notes_on_the_results": {"notes": ["Among the atoms of Cl, Vzz lies along 2 different directions.", "By Löwdin's projections, Cl's p orbital along the axis of Vzz holds 1.94 electrons, and the two across it 1.86 each on average. These counts move charge from anions to cations, so they compare only between sites with like neighbours, and to about 0.03 electron. In our tests an imbalance of under 0.2 electron followed the gradient poorly.", "The remaining notes are on the crystal's structure and ground state.", "The crystal's relaxation moved far from the starting structure."]}, "run_times": {"this_property": ["r²SCAN+rVV10 single point with electric field gradients (12 atoms, 240 k-points): 28 s on 4 vCPUs (Intel Xeon).", "r²SCAN+rVV10 single point (12 atoms, 240 k-points): 37 s on 4 vCPUs (Intel Xeon).", "Together these used 4.3 vCPU-minutes."]}}